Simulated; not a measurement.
{"formula": "Ti4AlCO2", "space_group": "P6_3/mmc", "property": "orbital make-up of the electronic states", "method": {"name": "r²SCAN, with Löwdin's projections of the states", "program": "our DFT code", "known_error": "In our tests on 61 crystals, our DFT code and VASP agreed within 0.05 eV on a centre and 1 point on a share nine times in ten, but another choice of orbitals often changes a share by 10 to 60% of itself, and typically moves a centre by 0.1 eV, or by 0.3 for an early metal's d and 0.7 for a metal's p."}, "notes": ["Our DFT code projects the states on free atoms' orbitals, made orthogonal by Löwdin's method, and our own script averages over energy, so counts and shares are approximate.", "A shell's centre is the mean energy of the middle 80% of its filled states, over all its element's atoms, and its marks are the means around their 10% and 90% points. Its count includes its share of the bonds, so a formally empty shell has one too.", "What a shell has below the lowest energy that is counted, as in the 2s bands of N, O and F, is left out, so its count can be short.", "Energies are from the Fermi level, and states are counted down to −12 eV. A shell may have gaps between its marks, so its centre is a mean and needn't be a level. Weight in a distant band can pull a mark far out, and the centre too.", "Densities of states are of both spins, and are converged to about 5%, except beside narrow peaks and in dips. Those at the Fermi level are averaged over about 0.1 eV, so beside a steep edge they take in its tail.", "The rest of the states lies in shells that aren't named, such as most elements' outer s, or in no orbital, as between the atoms. Most metals' empty p shells aren't projected on, so their neighbours' counts and shares take in part of that weight."], "values": {"filled_shells": {"Ti 3d": {"electrons_per_atom": 2.7, "centre_eV": -2.72, "lower_mark_eV": -7.4, "upper_mark_eV": -0.3}, "Al 3p": {"electrons_per_atom": 2.3, "centre_eV": -2.97, "lower_mark_eV": -6.7, "upper_mark_eV": -1.1}, "C 2p": {"electrons_per_atom": 3.3, "centre_eV": -4.22, "lower_mark_eV": -5.8, "upper_mark_eV": -2.9}, "O 2p": {"electrons_per_atom": 5.0, "centre_eV": -7.03, "lower_mark_eV": -8.1, "upper_mark_eV": -5.4}}, "states_at_the_fermi_level_per_eV_per_atom": 0.54, "mean_states_per_eV_per_atom_in_ranges_from_the_fermi_level": {"−1.5 to 0 eV": 0.5, "−0.3 to 0 eV": 0.52, "0 to 0.3 eV": 0.41, "0 to 1.5 eV": 0.56}, "shares_at_the_fermi_level_percent": {"Ti 3d": 87, "O 2p": 5, "Al 3p": 3, "C 2p": 2, "the rest": 3}, "states_at_the_fermi_level_per_eV_per_atom_of_its_element": {"Ti 3d": 0.95, "Al 3p": 0.12, "C 2p": 0.085, "O 2p": 0.12}}, "structure": {"cell": {"a": 2.957, "c": 24.22}, "sites": [["Ti", "4e", 0, 0, 0.1599], ["Ti", "4f", "1/3", "2/3", 0.0487], ["Al", "2c", "1/3", "2/3", 0.25], ["C", "2a", 0, 0, 0], ["O", "4f", "1/3", "2/3", 0.6053]], "relaxed_in": "r²SCAN", "starting_structure": "a calculated one, made by putting other elements into a structure from the Materials Project or the Crystallography Open Database and relaxing it with the learned potential PET-OMat"}, "ground_state": {"method": "r²SCAN", "program": "our DFT code", "energy_above_hull_meV_per_atom": 59, "magnetic_order": "none"}, "notes_on_the_results": {"notes": ["Within 1.5 eV of the Fermi level the density of states, per eV and atom and averaged over about 0.1 eV, is highest (1.12) at the upper end of that range. Within 1.5 eV of the Fermi level it is lowest (0.29) at +0.60 eV."]}, "run_times": {"this_property": ["Our DFT code, r²SCAN single point with density of states (16 atoms, 588 k-points, 1,875-point k-mesh for the density of states): 20 s on 16 vCPUs (AMD EPYC)."]}}